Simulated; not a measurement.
{"material": "rutile TiO₂ with 2 Ga for Ti and 1 W for Ti in 16 formula units, in the lowest arrangement found, stress-free", "wanted": "its energy against competing phases", "series": ["rutile TiO₂ with 2 Ga for Ti in 16 formula units, made neutral, in the lowest arrangement found, stress-free: what makes it neutral changes", "rutile TiO₂ with n times 2 Ga for Ti and 1 W for Ti, in the lowest arrangement found, stress-free: the share changes", "rutile TiO₂ with 2 M for Ti and 1 W for Ti in 16 formula units, in the lowest arrangement found, stress-free: M changes", "rutile TiO₂ with 2 Ga for Ti and 1 M for Ti in 16 formula units, in the lowest arrangement found, stress-free: M changes"], "method": "Plane-wave PAW DFT in VASP 6.6.1 (a patched build, r10), at 0 K and without spin, in a neutral periodic cell, Ti₁₃Ga₂WO₃₂. It has a cutoff of 600 eV, mostly the GW potentials, a correction for Pulay stress, and 8 k-points, moved a quarter of a step off Γ. The learned potential PET-MAD relaxed all 27 distinct arrangements of the added and missing atoms. It then searched for distortions from 201 shaken starts, and PBEsol relaxed its lowest 5 minima and went on from the lowest. The arrangements had two searches, of which the second and longer favoured symmetric ones, and replaced the first only if PBEsol put it 3 meV per formula unit lower. Each functional relaxed the atoms and the lattice itself, and went on downhill wherever a vibration at Γ was unstable, alone or with a strain, whose stiffness was taken from the learned potential. So only distortions with this cell's period were tried. Each other phase has its own search and relaxations, in a cell and on a k-mesh of its own. The α-PbO₂-type cell had no test of its vibrations in DFT. HSE06's energies are for the r²SCAN+rVV10 structures, as PBEsol's on a fine k-mesh plus the hybrid's change from it on a coarse one.", "definitions": "A formula unit is that of the undoped host, TiO₂, with its share of any added or missing atoms. Energies have no zero-point or thermal part, and no surfaces. A cell's framework is the bonds of the cations on Ti's sites, up to 1.3 times each one's mean length. The cell counts as its phase while it keeps most of the ideal framework's bonds, gains few others, and keeps roughly its shape, so it may be tilted, distorted, or rebuilt around a dopant. Coordinations are Hoppe's effective ones.", "known_errors": ["Against measurements, where the first method is judged by marks that were set beforehand.", "The enthalpy from undoped rutile to anatase, brookite and α-PbO₂-type TiO₂, in r²SCAN+rVV10, PBEsol, the LDA and HSE06: 3 changes are off by 169%, 287%, 240% and 305% of their mean size (mark 50%); the sign is right in 0, 0, 0 and 0 of 3 (mark 100%). That misses.", "Every method here puts undoped anatase, brookite and α-PbO₂-type TiO₂ below rutile, though all three are measured to lie above it.", "In four cases, finer k-meshes moved these energies by up to 1.5 meV per formula unit (6% of that difference), and HSE06's by up to 4 meV (1% of that one).", "A doped cell is one arrangement, and not an average over them. So the arrangement, and the cell's shape, can decide the sign of a change, and of a trend with the share.", "The learned potential slightly favours polar forms. Of the first 135 cells that were searched again from another seed, two ended lower, by 1 and 4 meV per formula unit. "], "the anatase phase's energy over the rutile one's, in meV per formula unit": {"r²SCAN+rVV10": 37.9, "PBEsol": -21.3, "LDA": 9.9, "HSE06": -52.8, "methods_agree_on_the_sign": "no"}, "the α-PbO₂-type phase's energy over the rutile one's, in meV per formula unit": {"r²SCAN+rVV10": -15.4, "PBEsol": -11.9, "LDA": -17.9, "HSE06": 2.0, "methods_agree_on_the_sign": "no"}, "changes": {"from": "rutile TiO₂, stress-free", "the anatase phase's energy over the rutile one's, in meV per formula unit": {"r²SCAN+rVV10": 42.2, "PBEsol": 41.5, "LDA": 44.5, "HSE06": 38.5, "methods_agree_on_the_sign": "yes"}, "the α-PbO₂-type phase's energy over the rutile one's, in meV per formula unit": {"r²SCAN+rVV10": 11.2, "PBEsol": 10.5, "LDA": 10.6, "HSE06": 8.2, "methods_agree_on_the_sign": "yes"}}, "each_phase_in_r²SCAN+rVV10": {"rutile": {"space_group": "Fmm2", "a_b_c_A": [4.589, 4.589, 2.953], "volume_per_formula_unit_A3": 31.1, "mean_bond_A_and_coordination": {"Ti": [1.95, 5.9], "Ga": [1.97, 6.0], "W": [1.913, 5.9]}, "framework's_bonds": {"ideal": 96, "lost": 0, "new": 0}, "largest_shift_from_an_ideal_site_A": 0.17, "HSE06_gap_eV": 3.44}, "anatase": {"space_group": "P-4m2", "a_b_c_A": [3.773, 3.773, 9.594], "volume_per_formula_unit_A3": 34.14, "mean_bond_A_and_coordination": {"Ti": [1.944, 5.9], "Ga": [1.967, 6.0], "W": [1.905, 5.9]}, "framework's_bonds": {"ideal": 96, "lost": 0, "new": 0}, "largest_shift_from_an_ideal_site_A": 0.09, "HSE06_gap_eV": 3.78}, "α-PbO₂-type": {"space_group": "P1", "a_b_c_A": [4.534, 5.508, 4.895], "volume_per_formula_unit_A3": 30.56, "mean_bond_A_and_coordination": {"W": [1.898, 5.6], "Ti": [1.937, 5.5], "Ga": [1.973, 5.8]}, "framework's_bonds": {"ideal": 96, "lost": 0, "new": 0}, "largest_shift_from_an_ideal_site_A": 0.12, "HSE06_gap_eV": 4.08}}, "run_times": ["a search with the learned potential PET-MAD, 3 runs (48 atoms): 240 to 332 s each on 16 vCPUs (AMD EPYC).", "a search with the learned potential PET-MAD, 3 runs (48 atoms): 366 to 521 s each on 32 vCPUs (AMD EPYC, Intel Xeon).", "PBEsol relaxation in VASP, 18 runs (48 atoms): 123 to 1,187 s each on 32 vCPUs (AMD EPYC, Intel Xeon).", "PBEsol forces on displaced atoms in VASP, 10 runs (48 atoms): 1,083 to 2,419 s each on 32 vCPUs (AMD EPYC, Intel Xeon).", "r²SCAN+rVV10 relaxation in VASP, 4 runs (48 atoms): 847 to 2,512 s each on 32 vCPUs (AMD EPYC).", "PBEsol permittivity and Born charges by perturbation theory in VASP, 3 runs (48 atoms): 1,710 to 3,403 s each on 32 vCPUs (AMD EPYC, Intel Xeon).", "r²SCAN+rVV10 forces on displaced atoms in VASP, 8 runs (48 atoms): 908 to 2,310 s each on 32 vCPUs (AMD EPYC, Intel Xeon).", "r²SCAN+rVV10 forces on a crystal that slides across the grid in VASP, 2 runs (48 atoms): 2,565 to 3,640 s each on 16 vCPUs (AMD EPYC).", "r²SCAN+rVV10 relaxation under constant forces in VASP, 3 runs (48 atoms): 1,539 to 3,804 s each on 32 vCPUs (AMD EPYC).", "r²SCAN+rVV10 levels on a fine mesh in VASP (48 atoms): 2,063 s on 32 vCPUs (AMD EPYC).", "PBEsol relaxation under constant forces in VASP, 2 runs (48 atoms): 613 to 1,308 s each on 32 vCPUs (AMD EPYC).", "PBEsol levels on a fine mesh in VASP, 4 runs (48 atoms): 541 to 1,060 s each on 32 vCPUs (AMD EPYC, Intel Xeon).", "LDA relaxation in VASP, 4 runs (48 atoms): 159 to 1,285 s each on 32 vCPUs (AMD EPYC, Intel Xeon).", "LDA forces on displaced atoms in VASP, 5 runs (48 atoms): 302 to 1,099 s each on 32 vCPUs (AMD EPYC).", "LDA permittivity and Born charges by perturbation theory in VASP (48 atoms): 2,332 s on 32 vCPUs (AMD EPYC).", "LDA relaxation under constant forces in VASP (48 atoms): 858 s on 32 vCPUs (AMD EPYC).", "LDA levels on a fine mesh in VASP (48 atoms): 880 s on 32 vCPUs (AMD EPYC).", "HSE06 single point in VASP, 3 runs (48 atoms): 1,912 to 3,354 s each on 32 vCPUs (AMD EPYC).", "dielectric-dependent hybrid single point in VASP (48 atoms): 1,171 s on 32 vCPUs (AMD EPYC)."]}